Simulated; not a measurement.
{"formula": "CrUO4", "space_group": "Pbcn", "property": "lattice thermal conductivity", "of": {"temperature_K": 600}, "method": {"name": "the phonons' Boltzmann equation with three-phonon, four-phonon and isotope scattering but none by spins, and wave-like tunnelling between branches, on forces from r²SCAN+U", "program": "The DFT code, phono3py 4.13 and FourPhonon 1.3, with our own scripts for the force constants", "known_error": "In our test of r²SCAN near 300 K on 44 crystals that are bonded in three dimensions, it lay typically 13% above single crystals' measured values and 50% above polycrystals', and one in ten was off by a factor of 2. None of those was a metal or a magnet, or held hydrogen."}, "notes": ["The conductivity is a mean over directions, for the perfect lattice as it is at 0 K, whether or not that survives to this temperature.", "The forces are those of the ferromagnetic state that was calculated, at 0 K. Heat that the spins carry is left out, and so is their scattering of phonons. That scattering would lower the lattice's part, above all where the spins are disordered. In our test at 300 K, MnF₂, MnO and MnTe, and NiO and Fe₂O₃ with a U, came out at 0.7 to 1.4 times their measured conductivities, but Cr₂O₃ at 3.4 times.", "The strongest bonds set the cubic forces' share, which says little of a loosely held atom.", "The carriers' medians are weighted by the heat that each mode carries, and that of the free path needn't be the product of the other two. These medians follow whichever modes still carry the heat, so more scattering can raise them.", "Branches are counted from the lowest at each wavevector.", "The phonons' mesh has 243 wavevectors, and a listed mode's share of the heat is that of all its equivalent wavevectors together. The modes nearest Γ also stand for the longer waves that the mesh misses, so their shares, and those of the lowest frequencies, depend on the mesh.", "Tunnelling between branches is in the conductivity, and is left out of the shares of the heat and of the medians.", "The heat capacity and the diffusivity too are the vibrations' alone.", "Wavevectors q are in the reciprocal axes of the conventional cell.", "The vibrations are calculated without spin–orbit coupling, which can shift them with such heavy atoms.", "The remaining notes are on the crystal's structure and ground state.", "The ground state's moments on uranium are the spins alone, without the orbital moments that spin–orbit coupling brings. The real moments on uranium, and their order, may be quite different, or they may vanish.", "In our tests on oxides, the gap in r²SCAN with a U missed measured ones by 0.5 eV on average, and was about as often too wide as too narrow.", "With spin–orbit coupling a gap in r²SCAN+U is usually too narrow, so it needn't be nearer the real one than the gap without.", "r²SCAN+U can choose the wrong magnetic order, or give one to a crystal that really has none."], "structure": {"cell": {"a": 4.874, "b": 11.837, "c": 5.095}, "sites": [["Cr", "4c", 0, 0.0633, 0.25], ["U", "4c", 0, 0.3328, 0.25], ["O", "8d", 0.2207, 0.1886, 0.0955], ["O", "8d", 0.2747, 0.4483, 0.0705]], "relaxed_in": "r²SCAN+U (U = 1 eV on Cr and 1 eV on uranium)", "starting_structure": "a measured one from the Crystallography Open Database"}, "values": {"conductivity_W_per_m_K": 5.1, "conductivity_by_axis_W_per_m_K": {"a": 6.1, "b": 3.5, "c": 5.6}, "isotopically_pure_conductivity_W_per_m_K": 5.1, "conductivity_in_100_nm_grains_W_per_m_K": 3.8, "conductivity_by_axis_within_one_100_nm_grain_W_per_m_K": {"a": 4.6, "b": 2.5, "c": 4.2}, "frequency_below_which_heat_is_carried_in_100_nm_grains_cm-1": {"50%": 77, "90%": 238}, "percent_of_heat_by_the_lowest_three_branches_in_100_nm_grains": 51, "lattice_thermal_diffusivity_mm2_per_s": 1.6, "isochoric_heat_capacity_MJ_per_m3_K": 3.15, "heat_carriers": {"median_free_path_nm": 27, "median_speed_km_per_s": 2.5, "median_lifetime_ps": 9.7, "percent_of_heat_capacity_that_carries_half_the_heat": 0.93}, "frequency_below_which_heat_is_carried_cm-1": {"50%": 66, "90%": 196}, "percent_of_heat_by_frequency_cm-1": {"0 to 50": 35, "50 to 100": 40, "100 to 150": 11, "150 to 200": 4, "200 to 250": 3, "250 to 300": 2, "over 300": 4}, "percent_of_heat_by_branch": {"1": 25, "2": 20, "3": 14, "4": 9, "5": 9, "6": 3, "7 to 72": 21}, "modes_that_carry_the_most_heat": [{"branch": 3, "at": "q = (1/9, 0, 0)", "equivalent_wavevectors": 2, "frequency_cm-1": 42, "speed_km_per_s": 5.4, "lifetime_ps": 26, "percent_of_heat": 3.2}, {"branch": 4, "at": "q = (0, 1/3, 0)", "equivalent_wavevectors": 2, "frequency_cm-1": 57, "speed_km_per_s": 5.8, "lifetime_ps": 14, "percent_of_heat": 2.7}, {"branch": 3, "at": "q = (0, 0, 1/9)", "equivalent_wavevectors": 2, "frequency_cm-1": 41, "speed_km_per_s": 5.3, "lifetime_ps": 23, "percent_of_heat": 2.6}, {"branch": 3, "at": "q = (1/9, 0, 1/9)", "equivalent_wavevectors": 4, "frequency_cm-1": 64, "speed_km_per_s": 5.6, "lifetime_ps": 11, "percent_of_heat": 2.4}, {"branch": 1, "at": "q = (1/9, 0, 1/9)", "equivalent_wavevectors": 4, "frequency_cm-1": 27, "speed_km_per_s": 2.5, "lifetime_ps": 50, "percent_of_heat": 2.2}, {"branch": 1, "at": "q = (1/9, 1/3, 0)", "equivalent_wavevectors": 4, "frequency_cm-1": 32, "speed_km_per_s": 2.6, "lifetime_ps": 37, "percent_of_heat": 2.1}, {"branch": 5, "at": "q = (1/9, 1/3, 1/9)", "equivalent_wavevectors": 8, "frequency_cm-1": 82, "speed_km_per_s": 4.2, "lifetime_ps": 8.2, "percent_of_heat": 2.1}, {"branch": 1, "at": "q = (0, 0, 1/9)", "equivalent_wavevectors": 2, "frequency_cm-1": 21, "speed_km_per_s": 2.9, "lifetime_ps": 62, "percent_of_heat": 2.0}], "heat_capacity_weighted_anharmonic_linewidth_percent_of_frequency": 2.2, "cubic_forces_at_classical_thermal_displacements_percent_of_harmonic": 19, "four_phonon_percent_of_heat_carrying_phonons_scattering": 5, "tunnelling_percent_of_conductivity": 8}, "ground_state": {"method": "r²SCAN+U", "program": "dft", "energy_above_hull_meV_per_atom": 0, "magnetic_order": "ferromagnetic"}, "notes_on_the_results": {"notes": ["The force constants were fitted to the forces in 58 randomly displaced supercells, with Born charges found by perturbation theory with PBEsol+U, on the crystal as relaxed in that, with a U of 2.8 eV on Cr and 4 eV on uranium.", "The conductivity would be 5% higher without four-phonon scattering, and 1% higher in the relaxation-time approximation.", "Our own correction for the longest sound waves, which phono3py's mesh samples poorly, gives 13% of the conductivity.", "The grains' walls are taken to scatter every phonon. The conductivity in grains includes 0.41 W/(m K) of tunnelling, which was calculated again with the walls' scattering added to the modes' widths. The values by axis within one grain include tunnelling.", "Tunnelling isn't calculated again for the mean values without four-phonon scattering and with one isotope of each element, but is held at 0.40 W/(m K).", "By the fitted force constants, the lowest optical mode at Γ is 71 cm⁻¹, moving the atoms mostly along c, with 91% of its kinetic energy on U; and the lowest mode of the waves that double the cell, at q = (0, 1/2, 0), is 35 cm⁻¹, with 74% of its kinetic energy on U, 15% on O and 11% on Cr. Under 40 cm⁻¹ the fit can be off by tens of cm⁻¹, and can hide a weak instability. A mode can be low because its atoms are heavy, so these shares needn't show which atom is held most loosely.", "A separate calculation of its harmonic spectrum, by frozen waves, found no imaginary mode at its own wavevectors."]}, "run_times": {"this_property": ["Drawing of randomly displaced supercells: 3 s on 4 vCPUs (AMD EPYC).", "r²SCAN+U single point, 62 runs (spin-polarised): from 3.4 min (72 atoms, 12 k-points) to 43 min (120 atoms, 12 k-points) on 16 vCPUs (AMD EPYC), summing to 12 h.", "PBEsol+U single point, 4 runs (24 atoms, spin-polarised): from 16 s (18 k-points, light settings) to 59 s (32 k-points) on 4 vCPUs (AMD EPYC), summing to 2.2 min.", "PBEsol+U single point (24 atoms, 144 k-points, spin-polarised): 38 s on 16 vCPUs (AMD EPYC).", "PBEsol+U search for the lowest filling of the orbitals, 2 runs (24 atoms, 8 k-points, spin-polarised, light settings): 12 to 23 s each on 4 vCPUs (AMD EPYC).", "PBEsol+U relaxation (24 atoms, 32 k-points, spin-polarised, 6 steps): 65 s on 16 vCPUs (AMD EPYC).", "PBEsol+U single point with band energies, 3 runs (24 atoms, 144 k-points, spin-polarised): from 38 s (bands at 51 k-points) to 63 s (bands at 69 k-points) on 16 vCPUs (AMD EPYC), summing to 2.5 min.", "PBEsol+U DFPT permittivity and Born charges with their ground state (24 atoms, 60 k-points, 240-point k-mesh for the field's response in a reduced basis, spin-polarised): 6.7 min on 16 vCPUs (AMD EPYC).", "phono3py and FourPhonon, phonon Boltzmann transport with three-phonon scattering and randomly sampled four-phonon processes, after a fit of force constants to given forces (24 atoms, 243 three-phonon q-points): 6.2 min on 16 vCPUs (AMD EPYC).", "Together these used 198 vCPU-hours."]}}